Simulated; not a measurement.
{"formula": "Sr7Ca2", "space_group": "P-31m", "property": "plasma frequency and Fermi velocity", "method": {"name": "r²SCAN", "program": "The DFT code and BoltzTraP2 26.3.1", "known_error": "In our tests on 28 metals, its plasma frequencies missed the measured ones by 13% in the median and were mostly too high, most of all in the magnets Fe and FeSn, at 1.7 and 2.6 times the measured."}, "notes": ["BoltzTraP2 interpolated the bands from 2662 irreducible k-points. The sums over the Fermi surface are at 300 K, without spin–orbit coupling. The plasma frequency is Drude's, unscreened. All electrons are taken to have one mean free path λ, which isn't calculated. Correlations that make electrons heavier are left out.", "These are the figures of the magnetic order that is given, and can change much with that order."], "values": {"plasma_frequency_eV": 0.86, "rms_fermi_velocity_1e5_m_per_s": 2.07, "resistivity_times_mean_free_path_1e-16_ohm_m2": 158, "lowest_plasma_frequency_eV": 0.83, "highest_plasma_frequency_eV": 0.87, "resistivity_times_mean_free_path_along_best_axis_1e-16_ohm_m2": 153, "resistivity_times_mean_free_path_along_worst_axis_1e-16_ohm_m2": 168, "spin_polarisation_of_current_percent": -65}, "structure": {"cell": {"a": 7.352, "c": 10.381}, "sites": [["Sr", "1a", 0, 0, 0], ["Sr", "6k", 0.3359, 0, 0.3284], ["Ca", "2c", "1/3", "2/3", 0]], "relaxed_in": "r²SCAN", "starting_structure": "a calculated one from the Alexandria database"}, "ground_state": {"method": "r²SCAN", "program": "dft", "energy_above_hull_meV_per_atom": null, "magnetic_order": "ferrimagnetic"}, "notes_on_the_results": {"notes": ["The plasma frequency is 0.87 eV in the ab plane and 0.83 along c, with a root mean square of 0.86.", "The resistivity times λ is 153 × 10⁻¹⁶ Ω m² in the ab plane and 168 along c, with a harmonic mean of 158.", "The mean plasma frequency is 0.36 eV for the majority spin and 0.78 eV for the minority spin, which add in squares. In these sums the two spins have 0.12 and 0.23 states per eV and atom, with root-mean-square velocities of 1.46 and 2.34 × 10⁵ m/s. With one relaxation time, the current's spin polarisation is 65%, in favour of the minority spin.", "The remaining notes are on the crystal's structure and ground state.", "Each spin is spread over several atoms or lies between them. The spin density's absolute value adds up to 5.09 μB per formula unit, and the moments within atomic spheres, without their signs, to 0.15. The state that counts as parallel spins has a net moment of 1.16 μB per formula unit, though part of that state's own spin density is opposed, so that its absolute value adds up to 3.62. DFT often gives a metal weak moments that the real one lacks, so this one's may not be real."]}, "run_times": {"this_property": ["r²SCAN single point with band energies, 3 runs (9 atoms, 245 k-points, spin-polarised): from 12 min (bands at 32 k-points) to 14 min (bands at 140 k-points) on 4 vCPUs (Intel Xeon), summing to 40 min.", "r²SCAN single point with band energies, 10 runs (9 atoms, 245 k-points, spin-polarised): from 2.0 min (bands at 320 k-points) to 9.0 min (bands at 888 k-points) on 16 vCPUs (Intel Xeon), summing to 47 min.", "BoltzTraP2, band interpolation and Boltzmann transport, 6 runs (9 atoms, 24 bands): from 4 s (32 irreducible k-points) to 91 s (2,662 irreducible k-points) on 4 vCPUs, summing to 2.2 min.", "Together these used 15 vCPU-hours."]}}